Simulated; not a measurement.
{"material": "amorphous In₇₄Sn₂₀Si₆ oxide", "family": "amorphous oxide semiconductors", "design": {"base": "In", "second": "Si", "second_percent": 6, "third": "Sn", "third_percent": 20, "fourth": null, "fourth_percent": 0}, "nominal_atomic_percent": {"In": 28.14, "O": 61.98, "Si": 2.28, "Sn": 7.6}, "method": "One cell of this glass, which learned potentials quenched from the melt and DFT then relaxed. One cell's values scatter about the glass's. Springs kept the hot anions from pairing. So fast a quench leaves more disorder than a real glass has, and the composition may really crystallise or unmix. VASP then calculated the cells in r²SCAN+rVV10 at one k-point, without spin. A cell counts as relaxed if no force is over 0.15 eV/Å. A learned potential proposes how the ions follow a strain or a field, and directions in which it slides are pinned. That can leave one cell's modulus a fifth too high. The moduli are Voigt's averages, an upper bound. Neighbours are counted within 1.32 times the cation's usual distance to its three nearest anions, and their means are over the cations. The mean bond length averages each kind of bond's median. The formation energy is from the elements' crystals and molecules, whose runs had their own cutoff and k-meshes, with no correction. The electrons' responses are plain r²SCAN's. The spectrum is of independent electrons on a finer mesh, with the empty bands raised by HSE06's shift. Tauc's line is fitted where α is 30,000 to 200,000 per cm, and no gap is given where it ends well below the cells' lowest transitions. The index is at 633 nm, from ε∞ in a finite field, with that spectrum's dispersion.", "check_against_measurements": {"summary": "Against measurements on dense films and bulk glasses of oxides and oxynitrides, this method's mean error, and its root-mean-square error in a change, were: density 1% low and 5% (45 cases); Young's modulus 18% low and 21% (29 cases); index 1% high and 3% (34 cases); dielectric constant κ 3% low and 37% (76 cases); Tauc gap 13% low and 23% (31 cases, and 1 with no value). Over amorphous materials of all sorts, they were 1% high and 2% for 50 bond lengths, and 1% high and 13% for 53 coordination numbers. No formation energy or thermal conductivity was compared.", "properties": {"density": {"bar": "met", "least_change_taken_as_resolved": "12%"}, "Young's modulus": {"bar": "missed, with an error in a change of 21% (23% among films), against a bar of 11% and 64% for predicting no change", "least_change_taken_as_resolved": "26%"}, "refractive index": {"bar": "missed, with an error in a change of 4.1% among films, against a bar of 3.5% and 19% for predicting no change", "least_change_taken_as_resolved": "7%"}, "dielectric constant κ": {"bar": "missed, with an error in a change of 37% (45% among films), against a bar of 15% and 90% for predicting no change", "least_change_taken_as_resolved": "57%"}, "mean bond length": {"bar": "missed, with an error in a change of 2.7% among films, against a bar of 2% and 22% for predicting no change", "least_change_taken_as_resolved": "4%"}, "mean coordination number": {"bar": "missed, with an error in a change of 13% (15% among films), against a bar of 10% and 69% for predicting no change", "least_change_taken_as_resolved": "17%"}}}, "atoms_in_the_cell": {"In": 28, "O": 62, "Si": 3, "Sn": 7}, "density_g_per_cm3": 6.633, "youngs_modulus_gpa": 117.492, "mean_coordination": 5.737, "mean_bond_length_angstrom": 2.116, "formation_energy_ev_per_atom": -1.886, "bulk_modulus_gpa": 114.993, "shear_modulus_gpa": 44.179, "failures": [], "structure_from_the_learned_potential": {"cubic_cell_side_angstrom": 10.889, "positions_angstrom": {"In": [[1.118, 4.255, 5.918], [0.855, 10.191, 3.175], [0.572, 1.503, 8.248], [9.51, 4.858, 8.723], [4.618, 7.917, 9.113], [8.731, 1.057, 9.679], [0.775, 0.466, 0.241], [9.195, 4.884, 0.984], [1.05, 3.149, 2.739], [6.62, 9.665, 1.06], [8.105, 9.16, 4.08], [4.554, 6.127, 6.383], [6.154, 6.994, 3.103], [2.615, 1.022, 5.976], [7.775, 6.398, 6.527], [8.711, 2.779, 6.438], [9.836, 5.632, 3.902], [6.023, 1.045, 4.229], [3.842, 3.539, 4.335], [2.139, 8.947, 6.945], [3.622, 1.397, 1.709], [5.587, 2.824, 7.19], [2.3, 6.728, 3.895], [3.099, 8.699, 1.06], [3.997, 0.045, 9.409], [2.977, 3.328, 9.081], [9.528, 8.917, 9.035], [6.729, 10.342, 7.013]], "O": [[1.482, 1.156, 2.182], [1.932, 2.579, 4.612], [4.706, 4.509, 8.035], [5.78, 4.489, 5.177], [9.623, 1.219, 0.719], [5.088, 8.697, 2.35], [0.648, 9.457, 1.182], [2.505, 7.912, 10.058], [7.424, 0.111, 2.674], [1.906, 2.894, 7.296], [7.944, 5.391, 2.95], [10.327, 1.421, 6.396], [5.029, 9.757, 8.024], [10.548, 10.862, 9.371], [5.261, 3.783, 10.793], [2.215, 0.052, 7.882], [1.57, 2.095, 10.029], [6.173, 9.978, 4.99], [2.899, 10.773, 0.31], [7.092, 2.295, 9.744], [2.819, 6.604, 1.756], [8.032, 10.281, 8.546], [7.048, 1.524, 6.584], [8.55, 9.412, 0.11], [10.085, 0.847, 3.798], [7.341, 2.978, 1.427], [6.138, 6.763, 7.897], [0.53, 5.772, 7.728], [4.488, 1.944, 5.645], [7.78, 2.469, 4.136], [3.371, 7.358, 7.561], [9.672, 6.888, 5.565], [5.436, 1.162, 0.599], [7.974, 5.199, 10.217], [7.588, 4.461, 7.526], [4.336, 7.302, 4.562], [9.635, 2.734, 8.487], [7.687, 8.148, 2.208], [9.911, 3.453, 2.391], [10.167, 6.453, 1.958], [7.093, 7.445, 4.92], [9.198, 6.934, 7.968], [4.195, 0.27, 3.343], [4.423, 1.907, 8.69], [5.149, 6.361, 10.529], [10.781, 4.893, 10.391], [3.009, 5.102, 5.391], [0.187, 8.512, 7.602], [5.256, 5.259, 2.465], [10.472, 7.608, 10.383], [2.665, 5.043, 10.178], [10.018, 8.956, 3.27], [0.811, 10.471, 5.298], [9.913, 4.233, 5.616], [4.981, 9.284, 10.677], [1.238, 7.318, 5.703], [0.959, 5.063, 3.79], [5.203, 2.616, 3.054], [2.464, 8.831, 3.193], [3.002, 3.539, 1.923], [3.407, 9.988, 5.718], [8.897, 10.205, 5.696]], "Si": [[6.266, 2.501, 0.217], [10.8, 7.101, 6.777], [10.189, 0.226, 5.332]], "Sn": [[1.164, 6.425, 9.941], [6.218, 5.177, 9.288], [3.932, 5.168, 0.909], [4.284, 9.316, 4.119], [8.787, 1.667, 2.458], [9.773, 8.339, 1.349], [6.646, 3.969, 3.323]]}}, "structure_relaxed_by_dft": {"cubic_cell_side_angstrom": 10.864, "positions_angstrom": {"In": [[1.122, 4.251, 5.91], [0.851, 10.164, 3.167], [0.574, 1.508, 8.235], [9.473, 4.82, 8.702], [4.607, 7.897, 9.085], [8.705, 1.04, 9.662], [0.775, 0.464, 0.242], [9.176, 4.884, 0.983], [1.052, 3.141, 2.73], [6.592, 9.668, 1.059], [8.092, 9.135, 4.068], [4.55, 6.115, 6.359], [6.129, 6.986, 3.094], [2.626, 1.03, 5.965], [7.739, 6.328, 6.482], [8.691, 2.757, 6.403], [9.822, 5.65, 3.894], [6.022, 1.06, 4.259], [3.834, 3.543, 4.303], [2.122, 8.927, 6.931], [3.62, 1.378, 1.708], [5.606, 2.796, 7.221], [2.29, 6.719, 3.89], [3.079, 8.669, 1.049], [3.975, 0.029, 9.379], [2.988, 3.322, 9.062], [9.502, 8.9, 9.011], [6.721, 10.276, 6.979]], "O": [[1.479, 1.151, 2.184], [1.927, 2.569, 4.605], [4.686, 4.494, 8.02], [5.811, 4.55, 5.151], [9.597, 1.21, 0.723], [5.069, 8.698, 2.34], [0.645, 9.425, 1.169], [2.484, 7.889, 10.022], [7.409, 0.124, 2.687], [1.904, 2.896, 7.287], [7.943, 5.395, 2.929], [10.321, 1.429, 6.375], [5.031, 9.725, 8.006], [10.528, 10.836, 9.345], [5.233, 3.76, 10.768], [2.211, 0.054, 7.873], [1.582, 2.094, 10.019], [6.16, 9.942, 4.966], [2.893, 10.743, 0.318], [7.07, 2.282, 9.704], [2.817, 6.589, 1.771], [8.014, 10.258, 8.508], [7.028, 1.485, 6.531], [8.522, 9.421, 0.105], [10.064, 0.834, 3.794], [7.334, 2.983, 1.414], [6.131, 6.747, 7.877], [0.551, 5.78, 7.744], [4.487, 1.989, 5.65], [7.789, 2.497, 4.141], [3.357, 7.332, 7.536], [9.625, 6.907, 5.535], [5.454, 1.136, 0.616], [7.944, 5.192, 10.195], [7.531, 4.4, 7.511], [4.322, 7.288, 4.548], [9.601, 2.712, 8.466], [7.665, 8.13, 2.184], [9.896, 3.449, 2.387], [10.168, 6.451, 1.951], [7.065, 7.436, 4.913], [9.177, 6.878, 7.925], [4.173, 0.3, 3.375], [4.428, 1.887, 8.692], [5.125, 6.347, 10.509], [10.743, 4.862, 10.369], [3.008, 5.089, 5.378], [0.161, 8.507, 7.576], [5.257, 5.248, 2.435], [10.425, 7.575, 10.344], [2.644, 5.03, 10.161], [9.997, 8.927, 3.261], [0.823, 10.434, 5.297], [9.883, 4.265, 5.648], [4.965, 9.253, 10.649], [1.215, 7.285, 5.689], [0.956, 5.045, 3.783], [5.216, 2.614, 3.053], [2.452, 8.814, 3.192], [3.006, 3.53, 1.928], [3.409, 9.969, 5.722], [8.881, 10.176, 5.697]], "Si": [[6.255, 2.492, 0.214], [10.744, 7.086, 6.768], [10.177, 0.216, 5.331]], "Sn": [[1.142, 6.398, 9.859], [6.193, 5.167, 9.268], [3.913, 5.158, 0.906], [4.269, 9.303, 4.113], [8.77, 1.672, 2.46], [9.744, 8.324, 1.333], [6.644, 3.979, 3.31]]}}, "run_times": ["melt and quench on the learned potential PET-MAD-S 1.6 (with VASP's single points, to correct its pressure), 6 runs (97 to 100 atoms): 3,466 to 5,769 s each on 16 vCPUs (AMD EPYC, Intel Xeon).", "r²SCAN+rVV10 relaxation in VASP, 6 runs (97 to 100 atoms): 532 to 4,356 s each on 16 vCPUs (AMD EPYC, Intel Xeon).", "r²SCAN response to a field in VASP, 4 runs (100 atoms): 1,811 to 2,910 s each on 16 vCPUs (AMD EPYC, Intel Xeon).", "r²SCAN+rVV10 force constants in VASP, 4 runs (100 atoms): 1,074 to 1,627 s each on 16 vCPUs (AMD EPYC).", "r²SCAN+rVV10 elastic constants in VASP, 5 runs (97 to 100 atoms): 1,770 to 2,305 s each on 16 vCPUs (AMD EPYC, Intel Xeon).", "HSE06 levels in VASP, 4 runs (100 atoms): 270 to 373 s each on 16 vCPUs (AMD EPYC, Intel Xeon).", "r²SCAN optical spectrum in VASP, 4 runs (100 atoms): 1,328 to 1,844 s each on 16 vCPUs (AMD EPYC).", "r²SCAN+rVV10 elastic constants in VASP, with no result: 1,923 s on 16 vCPUs (AMD EPYC)."]}